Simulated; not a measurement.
{"formula": "C10H15N3O4", "space_group": "Pc", "property": "effective masses", "method": {"name": "r²SCAN+rVV10 without spin–orbit coupling or phonons, as the bare bands' conductivity masses, averaged over each edge's carriers at 300 K", "program": "The DFT code and BoltzTraP2 26.3.1"}, "notes": ["A carrier's mass is the harmonic mean over directions.", "The distance to the next band is the least at one k-point, among the states within 0.1 eV of the edge.", "Values are capped at 50 mₑ. A heavier mass is only rough, and the interpolation's noise can make it far too light.", "Coordinates of k are in the reciprocal axes of the conventional cell."], "caution": "The crystal's structure or ground state is in some doubt; see the notes after the results.", "values": {"electron_mass_mₑ": 4.4, "electron_masses_by_direction_mₑ": {"at 16° from [10−1]": 1.9, "at 14° from [101]": 6.7, "along b": "over 50"}, "electron_density_of_states_mass_mₑ": 5.1, "effective_density_of_conduction_states_at_300_K_per_cm3": 2.9e+20, "conduction_bottom_at": "zone-boundary point k = (0.5, 0.5, 0)", "distance_to_the_next_conduction_band_eV": 0.04, "hole_mass_mₑ": 4.6, "hole_masses_by_direction_mₑ": {"at 4° from a": 2.6, "at 4° from the normal to the ab plane": 3.9, "along b": "over 50"}, "hole_density_of_states_mass_mₑ": 4.4, "effective_density_of_valence_states_at_300_K_per_cm3": 2.3e+20, "valence_top_at": "zone-boundary point k = (0, 0.5, 0)", "distance_to_the_next_valence_band_eV": 0.0}, "structure": {"cell": {"a": 5.58, "b": 10.8, "c": 9.429, "beta": 102.55}, "sites": [["C", "2a", 0, 0.0105, 0], ["C", "2a", 0.0192, 0.3352, 0.7367], ["C", "2a", 0.0259, 0.1407, 0.991], ["C", "2a", 0.2082, 0.313, 0.8777], ["C", "2a", 0.4056, 0.351, 0.4532], ["C", "2a", 0.5479, 0.4167, 0.3563], ["C", "2a", 0.6977, 0.0391, 0.1429], ["C", "2a", 0.7164, 0.1679, 0.1331], ["C", "2a", 0.8369, 0.0391, 0.5735], ["C", "2a", 0.8758, 0.2181, 0.0566], ["H", "2a", 0.0759, 0.2864, 0.6481], ["H", "2a", 0.1101, 0.0487, 0.4463], ["H", "2a", 0.1585, 0.4892, 0.2027], ["H", "2a", 0.1806, 0.3752, 0.964], ["H", "2a", 0.208, 0.3545, 0.4094], ["H", "2a", 0.2845, 0.1242, 0.8702], ["H", "2a", 0.3937, 0.3292, 0.8617], ["H", "2a", 0.4499, 0.3899, 0.5626], ["H", "2a", 0.4602, 0.2535, 0.4599], ["H", "2a", 0.601, 0.2269, 0.1826], ["H", "2a", 0.8116, 0.1379, 0.5781], ["H", "2a", 0.8407, 0.2993, 0.7469], ["H", "2a", 0.8831, 0.3176, 0.0451], ["H", "2a", 0.8839, 0.4713, 0.5909], ["H", "2a", 0.896, 0.5109, 0.7697], ["O", "2a", 0.4178, 0.055, 0.2881], ["O", "2a", 0.4483, 0.4383, 0.2258], ["O", "2a", 0.5118, 0.1283, 0.7228], ["O", "2a", 0.7701, 0.4451, 0.4112], ["N", "2a", 0.1931, 0.1856, 0.9208], ["N", "2a", 0.5342, 0.0133, 0.7214], ["N", "2a", 0.988, 0.4676, 0.6973]], "relaxed_in": "r²SCAN+rVV10", "starting_structure": "a measured one from the Crystallography Open Database"}, "ground_state": {"method": "r²SCAN+rVV10", "program": "dft", "energy_above_hull_meV_per_atom": 239, "magnetic_order": "none"}, "notes_on_the_results": {"notes": ["Electrons, whose edge lies at the zone-boundary point k = (0.5, 0.5, 0): 1.86 mₑ at 16° from [10−1], 6.71 at 14° from [101] and 450 along b, with a harmonic mean of 4.36. Their density-of-states mass, with all bands and valleys, is 5.06 mₑ. At the edge's own wavevector, the next band lies 0.22 eV higher. Among the states within 0.1 eV of the edge, that vertical distance falls to about 0.04 eV.", "Holes, whose edge lies at the zone-boundary point k = (0, 0.5, 0): 2.63 mₑ at 4° from a, 3.89 at 4° from the normal to the ab plane and 110 along b, with a harmonic mean of 4.64. Their density-of-states mass, with all bands and valleys, is 4.44 mₑ. At the edge's own wavevector, the next band lies 0.15 eV lower. Among the states within 0.1 eV of the edge, that vertical distance falls to zero.", "The remaining notes are on the crystal's structure and ground state.", "Its volume ends 7% smaller than in the measured structure from which it began. The calculation leaves out thermal and zero-point expansion.", "In our tests on crystals of molecules, so narrow a gap in r²SCAN+rVV10 was typically 25 to 40% narrower than HSE06's, which may itself be too narrow."], "on_the_method": {"known_error": "We have no test on crystals of molecules or on bands as narrow as its electrons' and holes', whose masses depend strongly on the functional, and whose real carriers often hop as small polarons."}}, "run_times": {"this_property": ["r²SCAN+rVV10 single point with band energies, 5 runs (64 atoms, 20 k-points): from 25 s (bands at 38 k-points) to 2.4 min (bands at 320 k-points) on 16 vCPUs, summing to 6.0 min.", "BoltzTraP2, band interpolation and Boltzmann transport (64 atoms, 4 bands, 301 irreducible k-points): 4 s on 4 vCPUs (AMD EPYC).", "Together these used 97 vCPU-minutes."]}}